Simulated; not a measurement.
{"formula": "V3ICl7", "space_group": "P3m1", "property": "band gap", "method": {"name": "HSE06, without phonons or spin–orbit coupling", "program": "dft", "known_error": "In our tests on 44 magnetic insulators of 3d metals, HSE06 missed the measured gap, mostly an edge of absorption, by 0.7 eV on average, and was usually too wide."}, "notes": ["Whether the gap is direct is judged in the zone of the magnetic cell, which is twice as large as the crystal's primitive cell and folds its bands.", "Spin–orbit coupling, which is left out, may narrow this gap.", "In our tests on 207 iodides, it took 0.2 eV off the gap in the median, and up to 0.5.", "HSE06 can hold up moments and open a false gap in a compound that is really a metal, as many with one d electron or a mixed valence are.", "HSE06 with spin–orbit coupling isn't set up here for magnets.", "The remaining notes are on the crystal's structure and ground state.", "r²SCAN+U+rVV10 can choose the wrong magnetic order, or give one to a crystal that really has none."], "caution": "Some of these results are doubtful; see the notes after them.", "values": {"band_gap_eV": 0.88, "gap_type": "direct", "least_direct_gap_eV": 0.88, "band_gap_with_spin_orbit_eV": null, "sizes_of_the_largest_moments_within_atomic_spheres_μB": {"V": 2.36}}, "structure": {"cell": {"a": 7.215, "c": 6.101}, "sites": [["V", "3d", 0.1704, 0.8296, 0], ["I", "1a", 0, 0, 0.2948], ["Cl", "1b", "1/3", "2/3", 0.7595], ["Cl", "3d", 0.4894, 0.5106, 0.2145], ["Cl", "3d", 0.8418, 0.1582, 0.7957]], "relaxed_in": "r²SCAN+U+rVV10 (U = 1 eV on V)", "starting_structure": "a guess, made by putting other elements into another crystal's structure, and relaxing or resizing it with learned potentials"}, "ground_state": {"method": "r²SCAN+U+rVV10", "program": "dft", "energy_above_hull_meV_per_atom": 37, "band_gap_eV": 0.0, "band_gap_with_spin_orbit_eV": 0.0, "magnetic_order": "antiferromagnetic", "kind_of_order_is_decided_in_this_method": false}, "notes_on_the_results": {"notes": ["Those differ slightly, which adds to the error of any difference between the runs, and can by itself fail a check.", "HSE06's state is the lower of two that were found with the d or f orbitals filled differently, by 6 meV per atom.", "The structure was relaxed as a metal's, since r²SCAN+U+rVV10 leaves it no gap.", "The remaining notes are on the crystal's structure and ground state.", "The magnetic order is undecided, since the lowest states are too close to rank with confidence.", "In its magnetic order, a distortion strains the crystal by up to 0.6% and shifts atoms by up to 0.07 Å, which is averaged out in the structure that is given.", "The ground state's Fermi level lies about 0.2 eV above a gap of about 0.7 eV, with 2 electrons between them for every 22 atoms.", "The crystal comes out as a metal with its U, which suits insulators: a U favours moments, and an order of charges or orbitals that would open a gap can be missed."]}, "run_times": {"this_property": ["HSE06 single point with band energies, 3 runs (22 atoms, 36 k-points, spin-polarised): from 2.2 min to 5.7 min (both of those: bands at 7 k-points) on 32 vCPUs (Intel Xeon), summing to 13 min.", "PBEsol+U single point (22 atoms, 4 k-points, spin-polarised): 21 s on 4 vCPUs (Intel Xeon).", "PBEsol+U search for the lowest filling of the orbitals (22 atoms, 4 k-points, spin-polarised, light settings): 4.7 min on 4 vCPUs (Intel Xeon).", "PBEsol+U single point (22 atoms, 4 k-points, spin-polarised): 10 s on 4 vCPUs (Intel Xeon).", "Together these used 7.5 vCPU-hours."]}}